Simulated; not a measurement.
{"formula": "RbAsF4", "space_group": "P2_1", "property": "relaxed structure and formation energy", "method": {"name": "r²SCAN", "program": "dft", "known_error": "On oxides and halides in our tests, it missed measured formation enthalpies by 0.07 eV per atom and volumes by 1% on average. Its competing phases and elements may have used any of our builds. Put on one zero, their energies agreed within 0.13 meV per atom in nine of ten, but about one magnetic run in fifty ended in another state."}, "notes": ["A learned potential took the relaxation's first steps, and DFT finished it. No distortion of lower symmetry was looked for, except any that an order of spins or orbitals brings, so the crystal may be unstable against one.", "The hull is built from a list of measured and predicted phases of these elements, in the same method. Most of those were relaxed by a learned potential and then loosely by DFT, which in a few left the potential's cell as it was.", "A label such as F1 counts that element's sites, in the structure's order.", "The formation energy is relative to bcc Rb, black As (not its usual form) and F₂ molecules.", "The gap of a halide in r²SCAN is typically 25 to 35% too narrow, by our tests."], "values": {"formation_energy_eV_per_atom": -2.571, "energy_above_hull_meV_per_atom": 0, "cohesive_energy_eV_per_atom": 3.76, "band_gap_eV": 5.2, "gap_is_direct": false, "least_direct_gap_eV": 5.23, "density_g_per_cm3": 3.58, "volume_Å3_per_atom": 18.3, "magnetic_order": "none", "dimensions_of_bonding": 3, "is_polar": true, "nearest_neighbours_Å": {"As–F": 1.76, "Rb–F": 2.88}, "neighbours": {"Rb": "10 F at 2.88 to 3.31 Å [1 more F at 3.60 Å]", "As": "4 F at 1.76 to 1.92 Å", "F1": "1 As at 1.92 Å and 3 Rb (1 at 2.88, 1 at 2.90 and 1 at 2.93 Å)", "F2": "1 As at 1.91 Å and 3 Rb (1 at 2.93, 1 at 2.97 and 1 at 3.18 Å)", "F3": "1 As at 1.77 Å and 2 Rb at 3.07 and 3.31 Å", "F4": "1 As at 1.76 Å and 2 Rb at 2.97 Å"}, "lowest_mixture_of_other_formulas": [{"formula": "RbAs2F7", "space_group": "P2_1/c", "share_of_atoms": 0.556, "formation_energy_eV_per_atom": -2.462, "structure_is_by_analogy": true}, {"formula": "Rb2AsF5", "space_group": "Cmcm", "share_of_atoms": 0.444, "formation_energy_eV_per_atom": -2.688, "structure_is_by_analogy": true}], "energy_above_that_mixture_meV_per_atom": -8}, "structure": {"cell": {"a": 6.195, "b": 4.695, "c": 8.106, "beta": 111.36}, "sites": [["Rb", "2a", 0.0983, 0, 0.2837], ["As", "2a", 0.4526, 0.007, 0.8067], ["F", "2a", 0.1327, 0.9969, 0.6534], ["F", "2a", 0.2177, 0.4707, 0.0864], ["F", "2a", 0.4478, 0.6343, 0.7717], ["F", "2a", 0.493, 0.5928, 0.3853]], "relaxed_in": "r²SCAN", "before_relaxation": {"source": "a calculated one from the Alexandria database", "space_group": "P2_1", "cell": {"a": 6.381, "b": 4.744, "c": 8.34, "beta": 112}, "sites": [["Rb", "2a", 0.0963, 0, 0.2859], ["As", "2a", 0.4613, 0.0052, 0.8073], ["F", "2a", 0.1404, 0.9957, 0.659], ["F", "2a", 0.2127, 0.4712, 0.0827], ["F", "2a", 0.4544, 0.6237, 0.7864], ["F", "2a", 0.4878, 0.5699, 0.3871]]}}, "notes_on_the_results": {"notes": ["Learned potentials relaxed some other structures of this formula and put them higher, and DFT didn't calculate them. The nearest is in space group P1, and is estimated to lie about 115 meV per atom higher.", "The relaxed crystal is itself among the listed phases, one built by analogy with a form of CsAsF₄.", "No moments survive from a start with parallel spins.", "The band gap is indirect, from a point near k = (0.11, 0.25, −0.07) to a point near k = (0, 0.39, 0.5). The least direct gap lies at a point near k = (0, 0.39, 0.5). Here k is in the reciprocal axes of the conventional cell."]}, "run_times": {"relaxation_and_ground_state": ["The learned potential PET-MAD, first guess at the structure, which DFT may not use (12 atoms): 13 s on 4 vCPUs (Intel Xeon).", "r²SCAN single point, 2 runs (12 atoms): 17 s (40 k-points, spin-polarised) and 61 s (200 k-points) on 4 vCPUs (Intel Xeon).", "r²SCAN relaxation (12 atoms, 40 k-points, 8 steps): 45 s on 4 vCPUs (Intel Xeon).", "r²SCAN single point with band energies (12 atoms, 40 k-points, bands at 100 k-points): 8 s on 16 vCPUs (AMD EPYC).", "r²SCAN single point with band energies, 2 runs (12 atoms, 40 k-points): 19 s (bands at 30 k-points) and 21 s (bands at 40 k-points) on 4 vCPUs (Intel Xeon).", "Together these used 14 vCPU-minutes."]}}